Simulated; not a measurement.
{"formula": "La2Pt15Au2", "space_group": "R-3m", "property": "plasma frequency and Fermi velocity", "method": {"name": "r²SCAN", "program": "The DFT code and BoltzTraP2 26.3.1", "known_error": "In our tests on 28 metals, its plasma frequencies missed the measured ones by 13% in the median and were mostly too high, most of all in the magnets Fe and FeSn, at 1.7 and 2.6 times the measured."}, "notes": ["BoltzTraP2 interpolated the bands from 12546 irreducible k-points. The sums over the Fermi surface are at 300 K, without spin–orbit coupling. The plasma frequency is Drude's, unscreened. All electrons are taken to have one mean free path λ, which isn't calculated. Correlations that make electrons heavier are left out."], "values": {"plasma_frequency_eV": 3.44, "rms_fermi_velocity_1e5_m_per_s": 3.52, "resistivity_times_mean_free_path_1e-16_ohm_m2": 16.2, "lowest_plasma_frequency_eV": 3.26, "highest_plasma_frequency_eV": 3.78, "resistivity_times_mean_free_path_along_best_axis_1e-16_ohm_m2": 13.5, "resistivity_times_mean_free_path_along_worst_axis_1e-16_ohm_m2": 18.0}, "structure": {"cell": {"a": 9.354, "c": 13.302}, "sites": [["La", "6c", 0, 0, 0.3431], ["Pt", "9d", 0.5, 0, 0.5], ["Pt", "18f", 0.3129, 0, 0], ["Pt", "18h", 0.1643, 0.8357, 0.4915], ["Au", "6c", 0, 0, 0.1035]], "relaxed_in": "r²SCAN", "starting_structure": "a calculated one from the Alexandria database"}, "ground_state": {"method": "r²SCAN", "program": "dft", "energy_above_hull_meV_per_atom": 35, "magnetic_order": "none"}, "notes_on_the_results": {"notes": ["The plasma frequency is 3.26 eV in the ab plane and 3.78 along c, with a root mean square of 3.44. On their own k-mesh, these sums have 0.65 states per eV and atom at the Fermi level.", "The resistivity times λ is 18.0 × 10⁻¹⁶ Ω m² in the ab plane and 13.5 along c, with a harmonic mean of 16.2."]}, "run_times": {"this_property": ["r²SCAN single point with band energies, 40 runs (19 atoms, 175 k-points): from 21 s (bands at 35 k-points) to 5.8 min (bands at 320 k-points) on 16 vCPUs (Intel Xeon), summing to 90 min.", "BoltzTraP2, band interpolation and Boltzmann transport, 5 runs (19 atoms, 10 bands): from 3 s (35 irreducible k-points) to 13 s (1,353 irreducible k-points) on 4 vCPUs (AMD EPYC), summing to 27 s.", "BoltzTraP2, band interpolation and Boltzmann transport, 2 runs (19 atoms, 10 bands): 58 s (3,984 irreducible k-points) and 12 min (12,546 irreducible k-points) on 32 vCPUs.", "Together these used 31 vCPU-hours."]}}